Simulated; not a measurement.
{"formula": "Ba2AgSn", "space_group": "Fm-3m", "property": "Mössbauer parameters", "of": {"nucleus": "119Sn"}, "method": {"name": "r²SCAN", "program": "dft", "known_error": "In our tests its isomer shifts missed 27 measured ones by 0.12 mm/s on average, and its splittings were typically a quarter off, and too large for tin(II)."}, "notes": ["The parameters are for atoms at rest. Velocities are for the γ ray of 23.87 keV.", "The isomer shift is against CaSnO₃ or SnO₂, from the density at the nucleus by a straight line that is fitted to the measured shifts of 27 sites. How well it ranks similar crystals hasn't been tested.", "The values leave out spin–orbit coupling."], "values": {"sites": {"Sn": {"isomer_shift_mm_per_s": 2.11, "quadrupole_splitting_mm_per_s": 0}}}, "structure": {"cell": {"a": 8.355}, "sites": [["Ba", "8c", 0.25, 0.25, 0.25], ["Ag", "4a", 0, 0, 0], ["Sn", "4b", 0.5, 0.5, 0.5]], "relaxed_in": "r²SCAN", "starting_structure": "a calculated one from the Alexandria database"}, "ground_state": {"method": "r²SCAN", "program": "dft", "energy_above_hull_meV_per_atom": 101, "magnetic_order": "none"}, "notes_on_the_results": {"notes": ["By Löwdin's projections, Sn's valence shell holds 1.43 s and 3.08 p electrons. These counts move charge from anions to cations, so they compare only between sites with like neighbours, and to about 0.03 electron. In a few test crystals an s electron was worth about +3.6 mm/s of shift, and a p electron −0.4."]}, "run_times": {"this_property": ["r²SCAN single point with electric field gradients, 2 runs (4 atoms): 16 s (14×14×14 k-mesh) and 28 s (19×19×19 k-mesh) on 4 vCPUs (Intel Xeon).", "r²SCAN single point (4 atoms, 11×11×11 k-mesh): 14 s on 4 vCPUs (Intel Xeon).", "Together these used 3.9 vCPU-minutes."]}}